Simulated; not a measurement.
{"formula": "Sr3Hf2TiO9", "space_group": "P-3m1", "property": "dielectric response", "method": {"name": "r²SCAN perturbation theory, at 0 K", "program": "dft"}, "notes": ["The indices and the reflectance, at normal incidence, hold well below the gap and above the vibrations, and the polarisability is by Clausius and Mossotti's relation. A single permittivity is a mean over directions, and the single index and the reflectance follow from the mean electronic permittivity. The principal indices are listed lowest first, and the birefringence is their spread.", "Tensors have x along a and y in the plane of a and b, and a Born tensor is that of the atom at its site's listed position, with a row for each direction of the field. An element's sites are numbered in the structure's order.", "The listed frequencies are harmonic, at Γ and transverse, with each degenerate set given once, and a negative one is imaginary. Stability away from Γ wasn't calculated.", "The values leave out spin–orbit coupling.", "The remaining notes are on the crystal's structure and ground state.", "In a wide-gap oxide of Ti, V, Nb, Ta, Mo or W, the gap in r²SCAN is typically 0 to 15% below the measured edge of absorption, by our tests."], "caution": "Some of these results are doubtful; see the notes after them.", "values": {"static_permittivity": null, "electronic_permittivity": 4.49, "ionic_permittivity": null, "refractive_index": 2.12, "principal_refractive_indices": [2.118, 2.121, 2.121], "birefringence": 0.004, "reflectance_below_the_gap": 0.129, "electronic_polarisability_Å3_per_formula_unit": 25.5, "static_permittivity_tensor": null, "electronic_permittivity_tensor": [[4.5, 0, 0], [0, 4.5, 0], [0, 0, 4.48]], "born_charges_e": [{"site": "Sr1", "mean": 2.56, "tensor": [[2.47, 0, 0], [0, 2.47, 0], [0, 0, 2.73]]}, {"site": "Sr2", "mean": 2.53, "tensor": [[2.57, 0, 0], [0, 2.57, 0], [0, 0, 2.44]]}, {"site": "Hf", "mean": 6.02, "tensor": [[5.96, 0, 0], [0, 5.96, 0], [0, 0, 6.14]]}, {"site": "Ti", "mean": 6.29, "tensor": [[6.42, 0, 0], [0, 6.42, 0], [0, 0, 6.02]]}, {"site": "O1", "mean": -2.86, "tensor": [[-1.92, 0, 0], [0, -3.65, -1.33], [0, -1.39, -2.99]]}, {"site": "O2", "mean": -2.9, "tensor": [[-3.47, 0.93, -1.27], [0.93, -2.4, 0.73], [-1.24, 0.72, -2.82]]}], "infrared_active_frequencies_cm-1": [-51, 54, 74, 92, 94, 181, 183, 186, 309, 322, 377, 434, 558, 567, 639, 865], "permittivity_that_each_adds": null, "other_optical_frequencies_cm-1": [-87, -59, 24, 90, 96, 189, 220, 224, 385, 415, 554, 827], "highest_polar_longitudinal_frequency_cm-1": 866}, "structure": {"cell": {"a": 5.72, "c": 7.015}, "sites": [["Sr", "1a", 0, 0, 0], ["Sr", "2d", "1/3", "2/3", 0.3375], ["Hf", "2d", "1/3", "2/3", 0.8277], ["Ti", "1b", 0, 0, 0.5], ["O", "3e", 0.5, 0, 0], ["O", "6i", 0.162, 0.838, 0.66]], "relaxed_in": "r²SCAN", "starting_structure": "a calculated one from the Alexandria database"}, "ground_state": {"method": "r²SCAN", "program": "dft", "energy_above_hull_meV_per_atom": 31, "magnetic_order": "none"}, "notes_on_the_results": {"notes": ["The static permittivity is too unsure to count as a result. A vibration at Γ is imaginary, at 87i cm⁻¹, so in r²SCAN the crystal would distort, unless zero-point motion or heat holds it. The ions' response holds only at a minimum. Moving the atoms along the vibration at 87i cm⁻¹ would lower the space group to P321. From the electrons and the real vibrations alone, the static permittivity would be 89.3 in the plane of a and b and 155 along c, with a mean of 111. That leaves out a polar vibration that came out imaginary or at zero, so a real crystal's value may be far higher for a field along that vibration's dipole.", "The lowest optical vibration's kinetic energy is 100% O, and the highest one's 97% O.", "By site, the lowest vibration's kinetic energy is 83% O1 and 17% O2.", "The structure's symmetry forbids piezoelectricity."], "on_the_method": {"known_error": "In our tests against measurements, in r²SCAN, electronic permittivities under 5, in transition metals' compounds, were typically 10% off (4 crystals)."}}, "run_times": {"this_property": ["r²SCAN DFPT Γ-point phonons, permittivity and Born charges with their ground state (15 atoms, 4×4×4 k-mesh, further k-points of its own for the field's response): 49 s on 16 vCPUs (AMD EPYC)."]}}